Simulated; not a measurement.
{"formula": "Ir2Al9", "space_group": "P2_1/c", "property": "core-level binding energy in X-ray photoemission", "of": {"line": "Ir 4f7/2"}, "method": {"name": "HSE06 without the valence electrons' spin–orbit coupling, with a core electron lifted to the Fermi level on one atom in a supercell of 44 atoms, and the valence electrons relaxed (ΔSCF)", "program": "dft", "known_error": "In our tests without moments, this calculation in HSE06 put 15 measured lines of elements past Ti too low by 0.4 to 2.8 eV, so only differences between one element's crystals should be set against measurements."}, "notes": ["The energies are the calculation's own, with no measured line to set their scale. In the supercell, the DFT code's search for a lower state of the electrons was off. Satellites, vibrations and surfaces are left out."], "structure": {"cell": {"a": 6.356, "b": 6.434, "c": 8.709, "beta": 95.09}, "sites": [["Ir", "4e", 0.2637, 0.1232, 0.8312], ["Al", "2a", 0, 0, 0], ["Al", "4e", 0.0984, 0.714, 0.2258], ["Al", "4e", 0.2142, 0.1045, 0.5393], ["Al", "4e", 0.3879, 0.6933, 0.4983], ["Al", "4e", 0.4023, 0.0198, 0.272]], "relaxed_in": "r²SCAN", "starting_structure": "a measured one from the Crystallography Open Database"}, "values": {"binding_energy_from_the_fermi_level_eV": 60.04, "counted_from": "the Fermi level"}, "ground_state": {"method": "r²SCAN", "program": "dft", "energy_above_hull_meV_per_atom": 0, "magnetic_order": "none"}, "notes_on_the_results": {"notes": ["The same calculation in plain r²SCAN gives 60.98 eV. Part of that difference is the core's own, and alike in all of the element's crystals."]}, "run_times": {"this_property": ["HSE06 single point (22 atoms, 72 k-points): 4.5 min on 16 vCPUs (AMD EPYC).", "HSE06 ΔSCF core-level binding energy from a ground state and a spin-polarised core-hole run (44 atoms, 36 k-points): 18 min on 32 vCPUs (AMD EPYC).", "r²SCAN single point (22 atoms, 72 k-points): 7 s on 16 vCPUs (AMD EPYC).", "r²SCAN ΔSCF core-level binding energy from a ground state and a spin-polarised core-hole run (44 atoms, 36 k-points): 2.0 min on 16 vCPUs (AMD EPYC).", "Together these used 11 vCPU-hours."]}}